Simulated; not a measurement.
{"formula": "Li2SrMgCl6", "space_group": "R3", "property": "refractive index and optical absorption", "method": {"name": "r²SCAN by independent particles, moved to HSE06's gap, without excitons, local fields, phonons or spin–orbit coupling", "program": "dft", "known_error": "In our tests on 54 crystals with direct gaps over 1.2 eV, it missed the refractive index measured below the gap by 3% on average, while Abbe numbers were about a quarter too high, and absorption near the edge was often only half the measured."}, "notes": ["The onsets rest on HSE06's gap, which is too narrow in such halides, and leave out excitons, which lower a real edge and so take back part of that error. In our tests on five, that gap lay from 1.5 eV under the measured edge of absorption to 0.3 above it.", "The remaining notes are on the crystal's structure and ground state.", "The gap of a halide in r²SCAN is typically 25 to 35% too narrow, by our tests."], "structure": {"cell": {"a": 6.598, "c": 18.106}, "sites": [["Li", "3a", 0, 0, 0], ["Li", "3a", 0, 0, 0.4916], ["Sr", "3a", 0, 0, 0.2015], ["Mg", "3a", 0, 0, 0.6912], ["Cl", "9b", 0.0001, 0.3366, 0.4271], ["Cl", "9b", 0.0181, 0.6206, 0.2683]], "relaxed_in": "r²SCAN", "starting_structure": "a calculated one from the Alexandria database"}, "values": {"refractive_index_at_long_wavelengths": 1.69, "electronic_permittivity": 2.84, "refractive_index_at_589_nm": 1.71, "refractive_index_at_589_nm_by_polarisation": {"across c": 1.71, "along c": 1.7}, "birefringence_at_long_wavelengths": 0.006, "birefringence_at_589_nm": 0.007, "abbe_number": 49, "onset_of_direct_absorption_at_1_per_μm_eV": 6.95, "onset_above_band_gap_eV": 0.06, "onset_of_direct_absorption_at_10_per_μm_eV": 7.55, "direct_absorption_at_589_nm_per_μm": 0, "efficiency_of_an_ideal_solar_cell_0.5_μm_thick_by_direct_absorption_percent": 0.0}, "ground_state": {"method": "r²SCAN", "program": "dft", "energy_above_hull_meV_per_atom": 49, "magnetic_order": "none"}, "notes_on_the_results": {"notes": ["Every transition is moved up by 0.58 eV, which makes the least direct gap 6.89 eV, as in HSE06. That is also its band gap.", "The transition across r²SCAN's least direct gap, at Γ, is allowed: its Kane energy 2|p|²/m is 2.87 eV, as a mean over polarisations (0.00 across c and 8.6 along c). Another strong transition lies only 0.08 eV higher, and isn't counted.", "The polarisations' onsets lie close together: their spread, from where one reaches 1 per μm to where all do, is 0.08 eV.", "Up to 14 eV, the mean ε₂, smoothed by 0.1 eV, has peaks of 4.1 at 8.5 eV and 4.6 at 9.8 eV."]}, "run_times": {"this_property": ["HSE06 single point with band energies (10 atoms, 25 k-points, bands at 4 k-points): 16 s on 16 vCPUs (Intel Xeon).", "r²SCAN single point with independent-particle optics (10 atoms, 98 k-points, 86 bands, k·p interpolation between the k-points): 26 s on 4 vCPUs (Intel Xeon).", "r²SCAN single point with independent-particle optics (10 atoms, 98 k-points, 1 k-point for the optics, 33 empty bands): 17 s on 4 vCPUs (Intel Xeon).", "Together these used 7.1 vCPU-minutes."]}}